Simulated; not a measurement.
{"formula": "Sc2FeIr5B2", "space_group": "P4/mbm", "property": "magnetic ground state among collinear orders", "method": {"name": "r²SCAN", "program": "dft", "known_error": "On metals of V to Ni other than oxides and halides in our tests, it told rightly whether a magnet has a net moment or is an antiferromagnet in 82 of 96, made strong magnets' net moments 14% too large on average, and gave moments to 13 of 22 that have no magnetic order. Its competing phases and elements may have used one too. Put on one zero, their energies agreed within 0.13 meV per atom in nine of ten, but about one magnetic run in fifty ended in another state."}, "notes": ["The moments are spins alone, and a site's is that within a sphere whose radius is about 0.4 of its atom's shortest bond.", "A label such as Ir1 counts that element's sites, in the structure's order.", "The values with spin–orbit coupling rest on a further run, with no atom moved and the spins started along c. All the others leave it out.", "The polarisation is averaged over about 0.1 eV.", "Moments that are too large can reverse the polarisation's sign, as they do in iron.", "In our tests r²SCAN made most magnetic metals' net moments too large, a few by over half. A weak moment can be several times too large, and even a large one may not be real."], "caution": "Some of these results are doubtful; see the notes after them.", "values": {"magnetic_order": "ferromagnetic", "kind_of_order_is_decided_in_this_method": true, "net_moment_μB_per_formula_unit": 4.57, "magnetisation_T": 0.4, "site_moments_μB": {"Fe": 3.4, "Ir1": 0.08, "Ir2": 0.25}, "spin_polarisation_at_fermi_level_percent": 29, "with_spin_orbit": {"sizes_of_spin_moments_μB": {"Fe": 3.38, "Ir": {"from": 0.03, "to": 0.24}}, "net_spin_moment_μB_per_formula_unit": 4.45}, "without_it_on_the_same_k_points": {"sizes_of_spin_moments_μB": {"Fe": 3.39, "Ir": {"from": 0.02, "to": 0.25}}, "net_spin_moment_μB_per_formula_unit": 4.48}, "list_of_orders": [{"order": "parallel spins", "energy_meV_per_magnetic_atom": 0}, {"order": "spins opposed in none of the Fe–Fe pairs at 3.03 Å and half at 6.62 Å", "energy_meV_per_magnetic_atom": 16.7}, {"order": "spins opposed in all of the Fe–Fe pairs at 3.03 Å and none at 6.62 Å", "energy_meV_per_magnetic_atom": 36}, {"order": "spins opposed in none of the Fe–Fe pairs at 3.03 Å and all at 6.62 Å", "energy_meV_per_magnetic_atom": 36}]}, "structure": {"cell": {"a": 9.356, "c": 3.035}, "sites": [["Sc", "4g", 0.1765, 0.6765, 0], ["Fe", "2a", 0, 0, 0], ["Ir", "2c", 0, 0.5, 0.5], ["Ir", "8j", 0.0696, 0.2158, 0.5], ["B", "4g", 0.375, 0.875, 0]], "relaxed_in": "r²SCAN", "starting_structure": "a measured one from the Crystallography Open Database"}, "ground_state": {"method": "r²SCAN", "program": "dft", "energy_above_hull_meV_per_atom": 0}, "notes_on_the_results": {"notes": ["By their coarse meshes of k-points, the list's energies can be several meV off.", "This is the lowest state found from eight collinear starts. The list's distances and energies, per Fe, are from rougher runs with fewer k-points, on the structure relaxed from parallel spins. With the two compared states relaxed and with the full k-points, the best other state lies 10.8 meV per Fe higher. The list leaves out further states, from +42 up."]}}